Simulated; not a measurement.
{"series": "Al in place of Ni at the interfaces of NiAl (CsCl type)", "what_changes": "the other material or the faces that meet", "about": "These values are gathered from the members' own records, and the series may have further members that aren't given here. A pair of members is compared in the methods that have both. The methods disagree on it if two put it in opposite orders, each by more than any stated margin, and it's otherwise too close to tell if one is within that margin. Signs are counted likewise. A percentage is null where the mean size is within the margin. Agreement between methods doesn't show that they're right.", "quantities": [{"quantity": "segregation energy, in eV: the guest's lowest form at the interface less its lowest in the bulk, so negative where it's bound", "methods_and_checks": [{"for": ["coincidence interface of NiAl(110) with two sheets of graphene"], "about": "r²SCAN+rVV10 relaxations, from a learned potential's search, with the other methods as single points on those structures, scaled to their own lattices. They're at 0 K, with one guest in a small periodic cell. A guest is kept to its named sort of site, in the bulk too, though it may prefer another. In our tests on 6 cases at interfaces, twice the area moved the lowest segregation energy by 0.04 eV on average (8% of the mean size, and at most 0.11 eV), and the change in the work of separation by 0.07 eV on average (8% of the mean size, and at most 0.18 eV). Harder searches on other potentials found a form over 0.05 eV lower, in the bulk or at the interface, in none of 20 random cases, and on the faces in 4 of 20. None of those tests had a compound wire or SiO2. Too few measurements could be compared to pass or fail our segregation energies at interfaces. Against the only one, a loosely measured enthalpy at Al's interface with Al₂O₃, r²SCAN bound the guest too weakly, by 57% of the measured size."}, {"for": ["coincidence interface of NiAl(110) with Si-terminated 3C-SiC(111)", "coincidence interface of NiAl(110) with Ru(0001)", "coincidence interface of NiAl(110) with bcc Ta(110)", "metastable form of the coincidence interface of NiAl(110) with N-terminated wurtzite AlN(000-1)", "coincidence interface of NiAl(110) with N-terminated wurtzite AlN(000-1)", "coincidence interface of NiAl(110) with Ta-terminated WC-type TaN(0001)", "coincidence interface of NiAl(110) with O-terminated α-quartz SiO2(0001)"], "about": "r²SCAN relaxations, from a learned potential's search, with the other methods as single points on those structures, scaled to their own lattices. They're at 0 K, with one guest in a small periodic cell. A guest is kept to its named sort of site, in the bulk too, though it may prefer another. In our tests on 6 cases at interfaces, twice the area moved the lowest segregation energy by 0.04 eV on average (8% of the mean size, and at most 0.11 eV), and the change in the work of separation by 0.07 eV on average (8% of the mean size, and at most 0.18 eV). Harder searches on other potentials found a form over 0.05 eV lower, in the bulk or at the interface, in none of 20 random cases, and on the faces in 4 of 20. None of those tests had a compound wire or SiO2. Too few measurements could be compared to pass or fail our segregation energies at interfaces. Against the only one, a loosely measured enthalpy at Al's interface with Al₂O₃, r²SCAN bound the guest too weakly, by 57% of the measured size."}], "members": [{"member": "coincidence interface of NiAl(110) with two sheets of graphene", "r²SCAN+rVV10": -1.27, "rev-vdW-DF2": -1.25, "RPBE+D4": -1.16}, {"member": "coincidence interface of NiAl(110) with Si-terminated 3C-SiC(111)", "r²SCAN": -0.66, "PBEsol": -0.71, "RPBE": -0.65}, {"member": "coincidence interface of NiAl(110) with Ru(0001)", "r²SCAN": -1.45, "PBEsol": -1.45, "RPBE": -1.41}, {"member": "coincidence interface of NiAl(110) with bcc Ta(110)", "r²SCAN": -0.43, "PBEsol": -0.51, "RPBE": -0.47}, {"member": "metastable form of the coincidence interface of NiAl(110) with N-terminated wurtzite AlN(000-1)", "note": "The clean interface is only metastable. The clean interface already has Ni near a site of the crystal's Al (0.9 Å from the plane). Sites here are named by their atoms in the clean cell. So a guest or vacancy in such an atom's place is really on the other sublattice, and its binding includes that antisite's removal, while the other element in its place restores the crystal's order.", "r²SCAN": -2.62, "PBEsol": -2.6, "RPBE": -2.38}, {"member": "coincidence interface of NiAl(110) with N-terminated wurtzite AlN(000-1)", "note": "The clean interface already has Ni on a site of the crystal's Al (2.8 Å from the plane). Sites here are named by their atoms in the clean cell. So a guest or vacancy in such an atom's place is really on the other sublattice, and its binding includes that antisite's removal, while the other element in its place restores the crystal's order.", "r²SCAN": -2.23, "PBEsol": -2.2, "RPBE": -2.01}, {"member": "coincidence interface of NiAl(110) with Ta-terminated WC-type TaN(0001)", "r²SCAN": -0.95, "PBEsol": -0.96, "RPBE": -0.94}, {"member": "coincidence interface of NiAl(110) with O-terminated α-quartz SiO2(0001)", "note": "The clean interface already has Ni on sites of the crystal's Al (1.3 to 1.6 Å from the plane). Sites here are named by their atoms in the clean cell. So a guest or vacancy in such an atom's place is really on the other sublattice, and its binding includes that antisite's removal, while the other element in its place restores the crystal's order.", "r²SCAN": -2.65, "PBEsol": -2.55, "RPBE": -2.41}], "agreement": {"margin": 0.05, "all methods": {"on_each_member's_sign": {"agree": 8, "disagree": 0}, "on_each_pair's_order": {"agree": 20, "disagree": 0, "too_close_to_tell": 1}}, "PBEsol against r²SCAN": {"on_each_member's_sign": {"agree": 7, "disagree": 0}, "on_each_pair's_order": {"agree": 20, "disagree": 0, "too_close_to_tell": 1}, "mean_difference": 0.00143, "mean_absolute_difference_as_percent_of_the_mean_size": 2.6, "mean_absolute_difference_in_changes_between_members_as_percent_of_their_mean_size": 6.2}, "RPBE against r²SCAN": {"on_each_member's_sign": {"agree": 7, "disagree": 0}, "on_each_pair's_order": {"agree": 20, "disagree": 0, "too_close_to_tell": 1}, "mean_difference": 0.103, "mean_absolute_difference_as_percent_of_the_mean_size": 7.3, "mean_absolute_difference_in_changes_between_members_as_percent_of_their_mean_size": 12.7}}}, {"quantity": "change in the ideal work of separation, in eV for each guest, when the interface is parted into two free faces, with the guest on the face of the wire", "methods_and_checks": [{"for": ["coincidence interface of NiAl(110) with two sheets of graphene"], "about": "r²SCAN+rVV10 relaxations, from a learned potential's search, with the other methods as single points on those structures, scaled to their own lattices. They're at 0 K, with one guest in a small periodic cell. A guest is kept to its named sort of site, in the bulk too, though it may prefer another. In our tests on 6 cases at interfaces, twice the area moved the lowest segregation energy by 0.04 eV on average (8% of the mean size, and at most 0.11 eV), and the change in the work of separation by 0.07 eV on average (8% of the mean size, and at most 0.18 eV). Harder searches on other potentials found a form over 0.05 eV lower, in the bulk or at the interface, in none of 20 random cases, and on the faces in 4 of 20. None of those tests had a compound wire or SiO2. This sort missed its lab check, of the sign of a guest's effect on adhesion. With the guest in the lowest form that counted on either face, r²SCAN (in some cases r²SCAN+rVV10) had the right sign in 12 of 13 cases where it lowers a measured adhesion, and in 6 of 11 where it raises one (3 of 11 before we found values on oxides' faces unsound, and stopped counting them). With the guest kept on the wire's face those were 9 of 13 and 9 of 11. Most of the measurements are loose, and a bare face can be far more reactive than a real one."}, {"for": ["coincidence interface of NiAl(110) with Si-terminated 3C-SiC(111)", "coincidence interface of NiAl(110) with Ru(0001)", "coincidence interface of NiAl(110) with bcc Ta(110)", "coincidence interface of NiAl(110) with Ta-terminated WC-type TaN(0001)", "coincidence interface of NiAl(110) with O-terminated α-quartz SiO2(0001)"], "about": "r²SCAN relaxations, from a learned potential's search, with the other methods as single points on those structures, scaled to their own lattices. They're at 0 K, with one guest in a small periodic cell. A guest is kept to its named sort of site, in the bulk too, though it may prefer another. In our tests on 6 cases at interfaces, twice the area moved the lowest segregation energy by 0.04 eV on average (8% of the mean size, and at most 0.11 eV), and the change in the work of separation by 0.07 eV on average (8% of the mean size, and at most 0.18 eV). Harder searches on other potentials found a form over 0.05 eV lower, in the bulk or at the interface, in none of 20 random cases, and on the faces in 4 of 20. None of those tests had a compound wire or SiO2. This sort missed its lab check, of the sign of a guest's effect on adhesion. With the guest in the lowest form that counted on either face, r²SCAN (in some cases r²SCAN+rVV10) had the right sign in 12 of 13 cases where it lowers a measured adhesion, and in 6 of 11 where it raises one (3 of 11 before we found values on oxides' faces unsound, and stopped counting them). With the guest kept on the wire's face those were 9 of 13 and 9 of 11. Most of the measurements are loose, and a bare face can be far more reactive than a real one."}], "members": [{"member": "coincidence interface of NiAl(110) with two sheets of graphene", "r²SCAN+rVV10": -0.03, "rev-vdW-DF2": 0.02, "RPBE+D4": 0.02}, {"member": "coincidence interface of NiAl(110) with Si-terminated 3C-SiC(111)", "note": "In r²SCAN, PBEsol and RPBE, on the faces, the cell without the guest is magnetic, and the guest can change its moments. ", "r²SCAN": -0.55, "PBEsol": -0.52, "RPBE": -0.43}, {"member": "coincidence interface of NiAl(110) with Ru(0001)", "note": "The clean NiAl parts more easily within itself, so this isn't where the joint would break, and its own atoms may also gain by staying on the other face.", "r²SCAN": 0.24, "PBEsol": 0.21, "RPBE": 0.32}, {"member": "coincidence interface of NiAl(110) with bcc Ta(110)", "note": "The clean NiAl parts more easily within itself, so this isn't where the joint would break, and its own atoms may also gain by staying on the other face.", "r²SCAN": -0.76, "PBEsol": -0.69, "RPBE": -0.59}, {"member": "coincidence interface of NiAl(110) with Ta-terminated WC-type TaN(0001)", "note": "In r²SCAN, on the faces, the cell without the guest is magnetic, which may be an artefact. The clean NiAl parts more easily within itself, so this isn't where the joint would break, and its own atoms may also gain by staying on the other face.", "r²SCAN": -0.3, "PBEsol": -0.32, "RPBE": -0.18}, {"member": "coincidence interface of NiAl(110) with O-terminated α-quartz SiO2(0001)", "note": "In r²SCAN, PBEsol and RPBE, on the faces, the cell without the guest is magnetic, and the guest can change its moments. The clean NiAl parts more easily within itself, so this isn't where the joint would break, and its own atoms may also gain by staying on the other face. So its faces are metastable, and the value of a guest that disturbs them is unsure by up to about 1.0 eV. The bare oxygen-rich face is far more reactive than a real one, and the lowest way of pairing its oxygens wasn't searched for. The clean interface already has Ni on sites of the crystal's Al (1.3 to 1.6 Å from the plane). Sites here are named by their atoms in the clean cell. So a guest or vacancy in such an atom's place is really on the other sublattice, and its binding includes that antisite's removal, while the other element in its place restores the crystal's order.", "r²SCAN": -0.44, "PBEsol": -0.47, "RPBE": -0.28}], "agreement": {"margin": 0.05, "all methods": {"on_each_member's_sign": {"agree": 5, "disagree": 0, "too_close_to_tell": 1}, "on_each_pair's_order": {"agree": 9, "disagree": 0, "too_close_to_tell": 1}}, "PBEsol against r²SCAN": {"on_each_member's_sign": {"agree": 5, "disagree": 0}, "on_each_pair's_order": {"agree": 9, "disagree": 0, "too_close_to_tell": 1}, "mean_difference": 0.004, "mean_absolute_difference_as_percent_of_the_mean_size": 7.9, "mean_absolute_difference_in_changes_between_members_as_percent_of_their_mean_size": 11.6}, "RPBE against r²SCAN": {"on_each_member's_sign": {"agree": 5, "disagree": 0}, "on_each_pair's_order": {"agree": 10, "disagree": 0}, "mean_difference": 0.13, "mean_absolute_difference_as_percent_of_the_mean_size": 28.4, "mean_absolute_difference_in_changes_between_members_as_percent_of_their_mean_size": 9.8}}}, {"quantity": "change in the ideal work of separation, in eV for each guest, when the interface is parted into two free faces, with the guest on the face of the other material", "methods_and_checks": ["r²SCAN relaxations, from a learned potential's search, with the other methods as single points on those structures, scaled to their own lattices. They're at 0 K, with one guest in a small periodic cell. A guest is kept to its named sort of site, in the bulk too, though it may prefer another. In our tests on 6 cases at interfaces, twice the area moved the lowest segregation energy by 0.04 eV on average (8% of the mean size, and at most 0.11 eV), and the change in the work of separation by 0.07 eV on average (8% of the mean size, and at most 0.18 eV). Harder searches on other potentials found a form over 0.05 eV lower, in the bulk or at the interface, in none of 20 random cases, and on the faces in 4 of 20. None of those tests had a compound wire or SiO2. This sort missed its lab check, of the sign of a guest's effect on adhesion. With the guest in the lowest form that counted on either face, r²SCAN (in some cases r²SCAN+rVV10) had the right sign in 12 of 13 cases where it lowers a measured adhesion, and in 6 of 11 where it raises one (3 of 11 before we found values on oxides' faces unsound, and stopped counting them). With the guest kept on the wire's face those were 9 of 13 and 9 of 11. Most of the measurements are loose, and a bare face can be far more reactive than a real one."], "members": [{"member": "coincidence interface of NiAl(110) with Si-terminated 3C-SiC(111)", "note": "In r²SCAN, PBEsol and RPBE, on the faces, the cell without the guest is magnetic, and the guest can change its moments. ", "r²SCAN": -1.05, "PBEsol": -1.34, "RPBE": -1.13}, {"member": "coincidence interface of NiAl(110) with Ru(0001)", "note": "The clean NiAl parts more easily within itself, so this isn't where the joint would break, and its own atoms may also gain by staying on the other face.", "r²SCAN": 0.46, "PBEsol": 0.37, "RPBE": 0.54}, {"member": "coincidence interface of NiAl(110) with bcc Ta(110)", "note": "The clean NiAl parts more easily within itself, so this isn't where the joint would break, and its own atoms may also gain by staying on the other face.", "r²SCAN": -0.17, "PBEsol": -0.05, "RPBE": -0.02}, {"member": "coincidence interface of NiAl(110) with Ta-terminated WC-type TaN(0001)", "note": "In r²SCAN, on the faces, the cell without the guest is magnetic, which may be an artefact. The clean NiAl parts more easily within itself, so this isn't where the joint would break, and its own atoms may also gain by staying on the other face.", "r²SCAN": -0.06, "PBEsol": 0.1, "RPBE": 0.06}], "agreement": {"margin": 0.05, "all methods": {"on_each_member's_sign": {"agree": 2, "disagree": 1, "too_close_to_tell": 1}, "on_each_pair's_order": {"agree": 6, "disagree": 0}}, "PBEsol against r²SCAN": {"on_each_member's_sign": {"agree": 2, "disagree": 1, "too_close_to_tell": 1}, "on_each_pair's_order": {"agree": 6, "disagree": 0}, "mean_difference": -0.025, "mean_absolute_difference_as_percent_of_the_mean_size": 37.9, "mean_absolute_difference_in_changes_between_members_as_percent_of_their_mean_size": 33.6}, "RPBE against r²SCAN": {"on_each_member's_sign": {"agree": 2, "disagree": 1, "too_close_to_tell": 1}, "on_each_pair's_order": {"agree": 6, "disagree": 0}, "mean_difference": 0.0675, "mean_absolute_difference_as_percent_of_the_mean_size": 24.7, "mean_absolute_difference_in_changes_between_members_as_percent_of_their_mean_size": 15.7}}}]}